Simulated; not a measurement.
{"formula": "Ru3Sn2S2", "space_group": "R-3m", "property": "electric field gradients and quadrupole couplings", "method": {"name": "r²SCAN", "program": "dft", "known_error": "In our tests on 74 crystals, none a known magnet or with a U, 83 quadrupole couplings lay typically 10% from the measured ones, but small ones can be far off, and in four salts with nearly degenerate d orbitals Fe's Mössbauer splittings were mostly 1.6 to 3 times too large."}, "notes": ["The gradients are for atoms at rest. Vzz is the tensor's principal value of largest size. A coupling is the size of eQVzz/h, for the isotope's tabulated quadrupole moment Q (Stone, IAEA, INDC(NDS)-0833, 2021). A site's number counts its element's sites in the structure's order.", "Spin–orbit coupling is left out, which can move the gradients at and beside Sn. In our tests it moved some heavy elements' by next to nothing, and Bi's in Bi₂Se₃ by over half.", "The gradients are those of the magnetic state, whose order, uneven filling of the orbitals or slight distortion can give a site a gradient or an asymmetry that the structure's symmetry forbids. Where it makes a site's atoms differ, the largest is given. An NQR line leaves out the hyperfine field of that order, which would split it.", "The remaining notes are on the crystal's structure and ground state.", "The magnetic orders were compared without spin–orbit coupling, which is strong on Ru, and can change which is lowest.", "r²SCAN can give a metal moments that are too large, or that the real one lacks, and can choose the wrong order."], "caution": "Some of these results are doubtful; see the notes after them.", "values": {"sites": {"Ru": {"Vzz_1e21_V_per_m2": -7.3, "asymmetry": 0.2, "isotope": "101Ru", "quadrupole_coupling_size_MHz": 81.2, "highest_NQR_line_MHz": 24.2}, "Sn1": {"Vzz_1e21_V_per_m2": -30.8, "asymmetry": 0.0}, "Sn2": {"Vzz_1e21_V_per_m2": 35.7, "asymmetry": 0.0}, "S": {"Vzz_1e21_V_per_m2": -2.58, "asymmetry": 0.0, "Vzz_axis": "along c", "isotope": "33S", "quadrupole_coupling_size_MHz": 4.34, "highest_NQR_line_MHz": 2.17}}}, "structure": {"cell": {"a": 5.633, "c": 13.455}, "sites": [["Ru", "9d", 0.5, 0, 0.5], ["Sn", "3a", 0, 0, 0], ["Sn", "3b", 0, 0, 0.5], ["S", "6c", 0, 0, 0.2886]], "relaxed_in": "r²SCAN", "starting_structure": "a calculated one from the Alexandria database"}, "ground_state": {"method": "r²SCAN", "program": "dft", "energy_above_hull_meV_per_atom": 78, "magnetic_order": "antiferromagnetic", "kind_of_order_is_decided_in_this_method": false}, "notes_on_the_results": {"notes": ["By Löwdin's projections, S's p orbital along the axis of Vzz holds 1.49 electrons, and the two across it 1.45 each on average. These counts move charge from anions to cations, so they compare only between sites with like neighbours, and to about 0.03 electron. In our tests an imbalance of under 0.2 electron followed the gradient poorly.", "At Ru, Sn1 and Sn2, a coarser mesh of k-points may change the gradient by up to a quarter, or by 0.04 × 10²¹ V/m² where it is small.", "The remaining notes are on the crystal's structure and ground state.", "The magnetic order is undecided, since the lowest states are too close to rank with confidence."]}, "run_times": {"this_property": ["r²SCAN single point with electric field gradients, 2 runs (14 atoms, spin-polarised): 25 s (392 k-points) and 56 s (864 k-points) on 16 vCPUs.", "r²SCAN single point (14 atoms, 392 k-points, spin-polarised): 41 s on 16 vCPUs (Intel Xeon).", "Together these used 33 vCPU-minutes."]}}